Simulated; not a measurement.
{"series": "Pd on La's site in different crystals", "what_changes": "the host, in order of its band gap", "about": "These values are gathered from the members' own records, and the series may have further members that aren't given here. A pair of members is compared in the methods that have both. The methods disagree on it if two put it in opposite orders, each by more than any stated margin, and it's otherwise too close to tell if one is within that margin. Signs are counted likewise. A percentage is null where the mean size is within the margin. Agreement between methods doesn't show that they're right.", "quantities": [{"quantity": "the donor level, at which it stops being positive, in eV below the conduction-band bottom", "methods_and_checks": ["Each member is one guest atom in a supercell at one k-point, corrected for the cell's size, and usually by a larger cell in r²SCAN, which in narrow gaps has four. With VASP its structures were searched for in PBEsol and relaxed in r²SCAN, with rVV10 where that is named. The hybrids HSE06 and DD-RSH-CAM, in our DFT code, start mainly from those and from each other's, and r²SCAN's levels are set against HSE06's band edges, so the three aren't independent. Spin–orbit coupling is left out. Where an element has several sites, members may be on different ones. A value that isn't settled is left out, and the members' own records have further doubts. On 104 measured levels r²SCAN was 14% of the gap off on average, which passed our mark. It missed on 3d metals on a site and in Ge. On 105 measured levels HSE06 was 13% of the gap off on average, which passed our mark. It missed on 3d metals on a site, on interstitials and in Ge. On 98 measured levels DD-RSH-CAM was 16% of the gap off on average, which passed our mark. It missed on 3d metals on a site, on interstitials, in Ge, on single acceptors, on interstitial hydrogen and on 3d metals. The tests of the method as it's run here weren't blind: the calculation, and our rules for which values count, were refined after results on those cases had been seen, though nothing was fitted to them. In earlier blind tests against measurement, all three passed our mark on hydrogen and missed it on single donors, and r²SCAN passed it on 3d metals and missed it on single acceptors. A level in the gap is never negative, so the tally of signs says nothing here."], "members": [{"member": "La2O3 (Ia-3)", "note": "It is (+1/−1) in DD-RSH-CAM.", "r²SCAN": 2.78, "HSE06": 3.02, "DD-RSH-CAM": 3.81}, {"member": "La2O3 (P-3m1)", "note": "It is (+1/−1) in r²SCAN and HSE06. It is (+2/−1) in DD-RSH-CAM.", "r²SCAN": 3.79, "HSE06": 3.97, "DD-RSH-CAM": 4.3}, {"member": "LaAlO3 (R-3c)", "r²SCAN": 4.3, "HSE06": 4.67, "DD-RSH-CAM": 5.08}], "agreement": {"margin": 0.05, "all methods": {"on_each_member's_sign": {"agree": 3, "disagree": 0}, "on_each_pair's_order": {"agree": 3, "disagree": 0}}, "HSE06 against r²SCAN": {"on_each_member's_sign": {"agree": 3, "disagree": 0}, "on_each_pair's_order": {"agree": 3, "disagree": 0}, "mean_difference": 0.263, "mean_absolute_difference_as_percent_of_the_mean_size": 7.3, "mean_absolute_difference_in_changes_between_members_as_percent_of_their_mean_size": 12.5}, "DD-RSH-CAM against r²SCAN": {"on_each_member's_sign": {"agree": 3, "disagree": 0}, "on_each_pair's_order": {"agree": 3, "disagree": 0}, "mean_difference": 0.773, "mean_absolute_difference_as_percent_of_the_mean_size": 21.3, "mean_absolute_difference_in_changes_between_members_as_percent_of_their_mean_size": 34.2}}}, {"quantity": "the acceptor level, at which it turns negative, in eV above the valence-band top", "methods_and_checks": ["Each member is one guest atom in a supercell at one k-point, corrected for the cell's size, and usually by a larger cell in r²SCAN, which in narrow gaps has four. With VASP its structures were searched for in PBEsol and relaxed in r²SCAN, with rVV10 where that is named. The hybrids HSE06 and DD-RSH-CAM, in our DFT code, start mainly from those and from each other's, and r²SCAN's levels are set against HSE06's band edges, so the three aren't independent. Spin–orbit coupling is left out. Where an element has several sites, members may be on different ones. A value that isn't settled is left out, and the members' own records have further doubts. On 104 measured levels r²SCAN was 14% of the gap off on average, which passed our mark. It missed on 3d metals on a site and in Ge. On 105 measured levels HSE06 was 13% of the gap off on average, which passed our mark. It missed on 3d metals on a site, on interstitials and in Ge. On 98 measured levels DD-RSH-CAM was 16% of the gap off on average, which passed our mark. It missed on 3d metals on a site, on interstitials, in Ge, on single acceptors, on interstitial hydrogen and on 3d metals. The tests of the method as it's run here weren't blind: the calculation, and our rules for which values count, were refined after results on those cases had been seen, though nothing was fitted to them. In earlier blind tests against measurement, all three passed our mark on hydrogen and missed it on single donors, and r²SCAN passed it on 3d metals and missed it on single acceptors. A level in the gap is never negative, so the tally of signs says nothing here."], "members": [{"member": "La2O3 (Ia-3)", "note": "It is (+1/−1) in DD-RSH-CAM.", "r²SCAN": 2.17, "HSE06": 1.94, "DD-RSH-CAM": 2.41}, {"member": "La2O3 (P-3m1)", "note": "It is (+1/−1) in r²SCAN and HSE06. It is (+2/−1) in DD-RSH-CAM.", "r²SCAN": 1.49, "HSE06": 1.26, "DD-RSH-CAM": 1.93}, {"member": "LaAlO3 (R-3c)", "r²SCAN": 1.89, "HSE06": 1.79, "DD-RSH-CAM": 2.14}], "agreement": {"margin": 0.05, "all methods": {"on_each_member's_sign": {"agree": 3, "disagree": 0}, "on_each_pair's_order": {"agree": 3, "disagree": 0}}, "HSE06 against r²SCAN": {"on_each_member's_sign": {"agree": 3, "disagree": 0}, "on_each_pair's_order": {"agree": 3, "disagree": 0}, "mean_difference": -0.187, "mean_absolute_difference_as_percent_of_the_mean_size": 10.1, "mean_absolute_difference_in_changes_between_members_as_percent_of_their_mean_size": 19.1}, "DD-RSH-CAM against r²SCAN": {"on_each_member's_sign": {"agree": 3, "disagree": 0}, "on_each_pair's_order": {"agree": 3, "disagree": 0}, "mean_difference": 0.31, "mean_absolute_difference_as_percent_of_the_mean_size": 16.8, "mean_absolute_difference_in_changes_between_members_as_percent_of_their_mean_size": 29.4}}}, {"quantity": "formation energy from the elements at 0 K, with the Fermi level in mid-gap, in eV", "methods_and_checks": ["The guest comes from its element at 0 K, and any atom that it replaces returns to its own, so no compound limits their chemical potentials. The Fermi level is in the middle of HSE06's gap, and each method has its own lowest charge there. The elements have r²SCAN's structures and magnetic orders in each method, but for weak moments and moves worth under 0.05 eV, and any change that r²SCAN found in a larger supercell is added in each. Unless it's noted otherwise, the r²SCAN and rev-vdW-DF2 values are VASP's, shifted by our DFT code's difference from it on single points in r²SCAN. The HSE06 value comes from the same code and supercells as its levels, with no dispersion forces. The rev-vdW-DF2 value comes from single points in VASP on r²SCAN's structures and spins, at each charge within 0.5 eV of the lowest in r²SCAN. HSE06's and rev-vdW-DF2's formation energies haven't been checked against measurements."], "members": [{"member": "La2O3 (Ia-3)", "note": "HSE06's value rests on elemental La and Pd, and a hybrid is poorly suited to a metal with partly filled d bands.", "r²SCAN": 9.36, "HSE06": 9.11, "rev-vdW-DF2": 9.02}, {"member": "La2O3 (P-3m1)", "note": "HSE06's value rests on elemental La and Pd, and a hybrid is poorly suited to a metal with partly filled d bands.", "r²SCAN": 7.93, "HSE06": 7.56, "rev-vdW-DF2": 7.65}, {"member": "LaAlO3 (R-3c)", "note": "HSE06's value rests on elemental La and Pd, and a hybrid is poorly suited to a metal with partly filled d bands.", "r²SCAN": 9.86, "HSE06": 9.2, "rev-vdW-DF2": 9.62}], "agreement": {"margin": 0.1, "all methods": {"on_each_member's_sign": {"agree": 3, "disagree": 0}, "on_each_pair's_order": {"agree": 2, "disagree": 0, "too_close_to_tell": 1}}, "HSE06 against r²SCAN": {"on_each_member's_sign": {"agree": 3, "disagree": 0}, "on_each_pair's_order": {"agree": 2, "disagree": 0, "too_close_to_tell": 1}, "mean_difference": -0.427, "mean_absolute_difference_as_percent_of_the_mean_size": 4.7, "mean_absolute_difference_in_changes_between_members_as_percent_of_their_mean_size": 21.2}, "rev-vdW-DF2 against r²SCAN": {"on_each_member's_sign": {"agree": 3, "disagree": 0}, "on_each_pair's_order": {"agree": 3, "disagree": 0}, "mean_difference": -0.287, "mean_absolute_difference_as_percent_of_the_mean_size": 3.2, "mean_absolute_difference_in_changes_between_members_as_percent_of_their_mean_size": 5.2}}}]}